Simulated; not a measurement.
{"formula": "CaNb3O6", "space_group": "Immm", "property": "Bader charges", "method": {"name": "r²SCAN, with Bader's analysis of the density", "program": "our DFT code", "known_error": "In our tests on over 100 crystals, our DFT code's and VASP's mean charges of an element differed by 0.01 e in the median, and by about 0.3 e at most, in perchlorates, where our DFT code's match a calculation with all the electrons."}, "notes": ["Sites are numbered by element in the order of the structure's list, and are given only where an element's atoms differ by 0.05 e or more.", "A Bader charge is not an oxidation state: in a salt it's usually smaller, and in an alloy it also counts how the atoms share the space.", "Our own script averages the atoms' charges, and gives any maximum of the density on a bond between two like atoms of a non-metal or metalloid to those atoms.", "The remaining notes are on the crystal's structure and ground state.", "r²SCAN can choose the wrong magnetic order, or give one to a crystal that really has none."], "caution": "The crystal's structure or ground state is in some doubt; see the notes after the results.", "values": {"mean_charges_e": {"Ca": 1.6, "Nb": 2.06, "O": -1.29}, "charges_of_unlike_sites_e": {"Nb1": 1.6, "Nb2": 2.29, "O1": -1.28, "O2": -1.34, "O3": -1.29}, "mean_basin_volumes_Å3": {"Ca": 11.2, "Nb": 12.2, "O": 12.4}}, "structure": {"cell": {"a": 6.708, "b": 7.074, "c": 10.276}, "sites": [["Ca", "4e", 0.2474, 0, 0], ["Nb", "4f", 0.3071, 0.5, 0], ["Nb", "8l", 0, 0.2242, 0.2767], ["O", "4i", 0, 0, 0.158], ["O", "4j", 0.5, 0, 0.1594], ["O", "16o", 0.2288, 0.3025, 0.1342]], "relaxed_in": "r²SCAN", "starting_structure": "a calculated one from the Open Quantum Materials Database"}, "ground_state": {"method": "r²SCAN", "program": "our DFT code", "energy_above_hull_meV_per_atom": 12, "magnetic_order": "antiferromagnetic"}, "notes_on_the_results": {"notes": ["The remaining notes are on the crystal's structure and ground state.", "In r²SCAN, a gap as narrow as this crystal's is often half the real one, or less."]}, "run_times": {"this_property": ["Our DFT code, r²SCAN single point with Bader charges (40 atoms, 192 k-points, spin-polarised): 1.8 min on 16 vCPUs (Intel Xeon)."]}}